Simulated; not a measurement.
{"formula": "W3Te4Se2", "space_group": "P-6m2", "property": "lattice thermal conductivity", "of": {"temperature_K": 300}, "method": {"name": "harmonic phonons by finite displacements in r²SCAN+rVV10", "program": "Our DFT code for the forces and phonopy 4.13 for the interpolation, with our own scripts for the force constants and sums", "known_error": "In our tests of r²SCAN, 11 of 136 crystals with a measured structure had an imaginary mode, and in 7 crystals whose lowest mode was at 20i to 73i cm⁻¹, VASP's lay within 9 cm⁻¹ of it."}, "notes": ["The values leave out spin–orbit coupling.", "The remaining notes are on the crystal's structure and ground state.", "The ground state's two gaps alone don't show whether spin–orbit coupling has inverted the bands.", "With spin–orbit coupling a gap in r²SCAN+rVV10 is usually too narrow, unless the bands are inverted, so it needn't be nearer the real one than the gap without."], "caution": "Some of these results are doubtful; see the notes after them.", "values": {"conductivity_W_per_m_K": null}, "structure": {"cell": {"a": 3.451, "c": 21.527}, "sites": [["W", "1a", 0, 0, 0], ["W", "2h", "1/3", "2/3", 0.3166], ["Te", "2g", 0, 0, 0.2314], ["Te", "2g", 0, 0, 0.4018], ["Se", "2h", "1/3", "2/3", 0.075]], "relaxed_in": "r²SCAN+rVV10", "starting_structure": "a calculated one from the Alexandria database"}, "ground_state": {"method": "r²SCAN+rVV10", "program": "our DFT code", "energy_above_hull_meV_per_atom": 62, "magnetic_order": "none"}, "notes_on_the_results": {"notes": ["No conductivity was calculated, since the Boltzmann equation needs every phonon to be real.", "There are imaginary modes at 1 of the 4 wavevectors that were calculated. The lowest calculated mode is 8i cm⁻¹ at A. It has 46% of its kinetic energy on Te and 44% on W, and moves the atoms mostly perpendicular to c. So the crystal would probably distort at 0 K, unless zero-point motion prevents it. Heat can make such a structure stable, which harmonic phonons can't show.", "The remaining notes are on the crystal's structure and ground state.", "In r²SCAN+rVV10, a gap as narrow as this crystal's is often half the real one, or less."]}, "run_times": {"this_property": ["Our DFT code, r²SCAN+rVV10 single point (9 atoms, 288 k-points): 27 s on 4 vCPUs (Intel Xeon).", "Our DFT code, r²SCAN+rVV10 single point, 33 runs: from 22 s (9 atoms, 288 k-points) to 1.9 min (18 atoms, 144 k-points) on 16 vCPUs, summing to 31 min.", "Our DFT code, r²SCAN DFPT permittivity and Born charges with their ground state (9 atoms, 242 k-points, 1,600-point k-mesh for the field's response in a reduced basis): 3.3 min on 16 vCPUs (AMD EPYC).", "phonopy, phonon spectrum and thermal properties from given force constants (9 atoms): 2 s on 4 vCPUs (Intel Xeon).", "phonopy, phonon density of states from given force constants (9 atoms): 2 s on 4 vCPUs (Intel Xeon).", "Together these used 9.1 vCPU-hours."]}}